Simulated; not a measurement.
{"film": "amorphous Si₃N₄", "guest": "Cu", "charge": "+1", "method": "Plane-wave PAW DFT in our DFT code, at Γ, in fixed periodic cells with one added atom of the guest. Many starts were proposed by a learned potential, and r²SCAN found every structure here, with a cutoff of 330 eV, coarse grids and a held total spin. Energies are single points at those structures, with a free spin and the program's search for lower electronic states, in r²SCAN, r²SCAN+rVV10 and PBEsol at 570 eV, and in HSE06 and DD-PBE0 at 510 eV. (The cutoffs are smooth, and the program's warnings quote their upper ends, 10% higher.) Another method may prefer another site, spin or path than r²SCAN's. DD-PBE0 is PBE0 with 1/ε∞ of exact exchange, here 0.24. A full shell with a wide gap was tested for a magnetic state only in r²SCAN. There is no spin–orbit coupling, and no thermal or zero-point term. A cell's highest filled and lowest empty Kohn–Sham levels are given where they lie at the guest, shifted for its images, which can put them outside the gap.", "cells": "The film is modelled by 6 periodic cells, with no surface, which were chosen from 32 for a low energy, a wide gap and few dangling bonds. First learned NEP potentials quenched them from the melt at a median rate of about 20 K/ps and a chosen density, with springs against gas molecules, and the learned PET-MAD-S 1.6 annealed those. r²SCAN, in an earlier build of our DFT code, then aged each by keeping whichever of over 100 local disturbances lowered it, and r²SCAN+rVV10 relaxed it to zero stress. This record uses 4 of them.", "check_against_measurements": "This film and charge haven't been checked. In the method's main check, which it missed, singly charged ions' barriers in SiO₂ and As₂Se₃ were about a quarter too low. Six looser comparisons were from 56% too low to 31% too high, and four disputed or doubtful measurements were missed by factors of 2 to 9.", "known_errors": "Cells' barriers scatter by a median 21% of their mean. A missed chain leaves a barrier too high, and a missed site too low. Searched twice as hard from another seed, 11 barriers under 2.8 eV moved by a mean of 7% (37% at worst). Higher ones are usually too high: 11 moved by a mean of 12% (39% at worst), mostly downwards. The RPA, at r²SCAN's structures, differed from 113 full shells' barriers by a mean of 4%, and VASP's r²SCAN from 14 barriers by 1%. In cells four times as large, 9 barriers at charge +1 moved by a mean of 1.4%, and 3 other saddles weren't found again. Real films have rarer and deeper traps, and other defects, than a few small cells do.", "film_alone": {"atoms_in_a_cell": {"N": 64, "Si": 48}, "density_g_per_cm3": 3.08, "r²SCAN_permittivity_at_Γ_as_a_median_of_three_cells": {"static": 8.44, "optical": 4.11}, "gap_at_Γ_eV": {"r²SCAN": 3.44, "r²SCAN+rVV10": 3.4, "PBEsol": 2.91, "HSE06": 4.31, "DD-PBE0": 4.98}, "flaws_summed_over_these_cells": {"N with 4 bonds": 14, "N with 2 bonds": 8, "Si with 5 bonds": 6}}, "definitions": "A cell's barrier is the highest top on the lowest chain of hops found that takes the guest from its lowest site to a site at least 10 Å away, and counts from the lowest site. The search, in r²SCAN, pulled the guest from the low sites in many directions, ran elastic bands between some of them, converged the saddles that mattered, and relaxed to both sides of each. The other methods were run only at the first site and r²SCAN's one or two highest tops, so they can miss their own highest. It's that atom's own barrier, with no field and no other defect. The charge is the whole cell's, and the barrier has no correction for its images. The film's strain energy is that of its atoms as they stand, with the guest taken away, over the untouched film. Its lasting change compares the last site with the first, each emptied and relaxed. Two of the film's atoms count as bonded up to 0.33 Å over their covalent radii's sum, unless both are Si, Ge, B or P and they share two or more N, O or C neighbours. A bond is listed as broken or made only if their distance also changes by over 0.5 Å, and a metal's contacts with metals, Si or Ge aren't listed.", "this_charge's_mean_energy_over_the_stablest_at_mid-gap_eV": {"r²SCAN": 0.0, "HSE06": 0.0}, "mean_barrier_eV": {"r²SCAN": 2.69, "r²SCAN+rVV10": 2.72, "PBEsol": 2.57, "HSE06": 2.69, "DD-PBE0": 2.7}, "methods_spread_percent_of_r²SCAN's": 6, "methods_agree_on_the_cells'_order": true, "rates": {"about": "log₁₀ of the rate a second of such a move, from each method's mean barrier, with an assumed prefactor of 10¹³ a second, no field, and the film and the charge unchanged. An error of 0.2 eV is 1.5 powers of ten at 400 °C.", "100 °C": {"r²SCAN": -23.3, "r²SCAN+rVV10": -23.7, "PBEsol": -21.7, "HSE06": -23.3, "DD-PBE0": -23.5, "r²SCAN's_slowest_and_fastest_cells": [-27.0, -20.2]}, "400 °C": {"r²SCAN": -7.1, "r²SCAN+rVV10": -7.4, "PBEsol": -6.2, "HSE06": -7.1, "DD-PBE0": -7.2, "r²SCAN's_slowest_and_fastest_cells": [-9.1, -5.4]}}, "by_cell": {"cell 1": {"search": "10 paths that a learned potential proposed, 1350 pulls (110 of them drawing together atoms of the film that had lost a bond) and 28 bands met 207 sites and 68 converged saddles, in 35,425 force calls, of which the last 3,808 gained little or nothing. It had gone on from a lower site that was found after it first ended.", "barrier_eV": {"r²SCAN": 2.6, "r²SCAN+rVV10": 2.61, "PBEsol": 2.44, "HSE06": 2.58, "DD-PBE0": 2.58, "RPA on r²SCAN's orbitals, at Γ only, with a screening cutoff of 400 eV": 2.72}, "r²SCAN": {"lowest_site": {"film's_bonds_changed": {"broken": {"Si–N": 6}, "made": {"Si–N": 8}}, "neighbours_Å": "N 1.84, N 1.89", "guest's_Bader_charge_e": 0.59, "cell's_moment_μB": 0, "highest_filled_level": {"over_the_film's_valence_edge_eV": -0.11, "share_on_the_guest": 0.63}, "film's_strain_energy_eV": 0.12, "atoms_within_3.6_Å_of_the_guest_xyz": "N 1.42 1.10 -0.43; N -1.44 -1.22 0.13; Si -1.56 -1.20 -1.65; Si 2.50 0.58 0.72; N 1.98 -0.68 1.85; N -1.08 0.13 -2.59; Si -2.72 -0.37 1.03; N -0.28 2.97 0.36; Si 1.82 1.47 -2.02; Si 0.31 -0.88 -3.02; N -2.68 1.40 0.94; N -0.32 -2.28 -2.20; Si -1.12 -2.96 0.61; N 1.73 0.01 -2.90; N -0.24 0.50 3.48; Si -1.65 2.82 1.32"}, "highest_top": {"distance_from_the_lowest_site_Å": 8.2, "film's_bonds_changed_since_then": "none", "neighbours_Å": "N 1.97, N 1.99, Si 2.37, Si 2.39, N 2.49, Si 2.58, N 2.61", "guest's_Bader_charge_e": 0.53, "cell's_moment_μB": 0, "lowest_empty_level": {"over_the_film's_valence_edge_eV": 1.93, "share_on_the_guest": 0.29}, "film's_strain_energy_eV": 0.09, "atoms_within_3.6_Å_of_the_guest_xyz": "N -1.56 -1.21 -0.04; N 1.09 -0.25 -1.64; Si -1.10 -1.08 1.80; Si -0.24 0.93 -2.19; N -0.57 2.22 -0.97; Si 1.16 0.95 2.10; N 2.39 0.30 0.99; Si 2.48 0.52 -0.72; N 0.08 -2.27 1.43; N -0.22 0.11 2.72; Si -0.67 -2.74 -0.03; Si -2.58 -0.30 -1.21; N 0.81 2.48 1.34; N -1.60 -0.01 -2.64; Si 0.84 3.01 -0.26; N -2.91 1.15 -0.38; Si 1.15 -1.94 -2.33; N 2.10 2.20 -1.15; Si -2.17 2.70 -0.51; N 0.67 -3.28 -1.08"}, "hops": [{"top_eV": 1.36, "neighbours_at_the_top_Å": "N 1.86, N 1.90", "next_site_eV": 0.49, "neighbours_there_Å": "N 1.90, N 1.92", "guest_moves_Å": 0.1, "film's_largest_move_Å": 1.6, "lesser_sites_passed": 1}, {"top_eV": 1.48, "neighbours_at_the_top_Å": "N 2.09, N 2.28, N 2.29, Si 2.58", "next_site_eV": 0.89, "neighbours_there_Å": "N 1.93, N 1.93, N 2.50", "guest_moves_Å": 3.8, "film's_largest_move_Å": 0.1}, {"top_eV": 1.84, "neighbours_at_the_top_Å": "N 2.22, N 2.40, Si 2.46, N 2.51, N 2.54, N 2.58, Si 2.92", "next_site_eV": 1.56, "neighbours_there_Å": "N 1.89, N 1.93, N 2.36", "guest_moves_Å": 3.7, "film's_largest_move_Å": 0.1, "lesser_sites_passed": 2}, {"top_eV": 2.55, "neighbours_at_the_top_Å": "N 1.89, N 1.92, N 2.35", "next_site_eV": 1.58, "neighbours_there_Å": "N 1.89, N 1.91, N 2.33", "guest_moves_Å": 0.1, "film's_largest_move_Å": 1.5, "lesser_sites_passed": 1}, {"top_eV": 2.6, "neighbours_at_the_top_Å": "N 1.97, N 1.99, Si 2.37, Si 2.39, N 2.49, Si 2.58, N 2.61", "next_site_eV": 1.35, "neighbours_there_Å": "N 1.99, N 2.01, Si 2.38, N 2.40, N 2.54", "guest_moves_Å": 4.1, "film's_largest_move_Å": 0.1}], "film's_bonds_changed_at_the_end": "none", "lasting_change_in_the_film_eV": 0.0}}, "cell 2": {"search": "5 paths that a learned potential proposed, 861 pulls and 38 bands met 89 sites and 42 converged saddles, in 18,706 force calls, of which the last 3,762 gained little or nothing. It had gone on from a lower site that was found after it first ended.", "barrier_eV": {"r²SCAN": 2.46, "r²SCAN+rVV10": 2.5, "PBEsol": 2.46, "HSE06": 2.53, "DD-PBE0": 2.53}, "r²SCAN": {"lowest_site": {"film's_bonds_changed": {"broken": {"Si–N": 3}, "made": {"Si–N": 3}}, "neighbours_Å": "N 1.94, N 1.94, N 2.13", "guest's_Bader_charge_e": 0.63, "cell's_moment_μB": 0, "highest_filled_level": {"over_the_film's_valence_edge_eV": 1.08, "share_on_the_guest": 0.71}, "film's_strain_energy_eV": 1.04, "atoms_within_3.6_Å_of_the_guest_xyz": "N -0.40 0.38 -1.86; N -0.74 -0.96 1.52; N 2.12 0.06 0.24; N 0.50 2.49 0.96; Si 2.05 1.71 0.90; Si -1.85 -0.38 -2.13; Si 0.55 1.61 -2.31; N -1.88 -1.85 -1.14; Si -0.85 -2.69 1.22; N 0.33 -3.10 0.00; Si -2.11 -0.37 2.38; Si -0.45 -2.80 -1.50; Si 3.02 0.10 -1.28; Si -0.63 2.30 2.28; Si 2.71 -1.22 1.49; N -2.01 1.33 2.37; N 1.71 -0.93 2.84; N 2.20 1.03 -2.44; Si 0.01 -1.37 3.17"}, "highest_top": {"distance_from_the_lowest_site_Å": 7.2, "film's_bonds_changed_since_then": {"broken": {"Si–N": 2}, "made": {"Si–N": 1}}, "neighbours_Å": "N 1.91, N 1.95, N 2.09, Si 2.27, N 2.27", "guest's_Bader_charge_e": 0.51, "cell's_moment_μB": 0, "highest_filled_level": {"over_the_film's_valence_edge_eV": -0.25, "share_on_the_guest": 0.35}, "lowest_empty_level": {"over_the_film's_valence_edge_eV": 2.64, "share_on_the_guest": 0.2}, "film's_strain_energy_eV": 2.83, "atoms_within_3.6_Å_of_the_guest_xyz": "N -1.56 0.54 0.96; N 1.56 1.15 -0.20; N 0.40 -2.05 -0.16; Si 0.72 -1.59 1.45; N -1.57 -0.64 -1.51; Si -2.44 -0.57 0.02; Si 1.39 1.96 1.40; Si 0.95 2.09 -1.65; N -0.77 1.91 -2.04; Si -1.64 2.21 1.29; N 1.87 -0.83 2.32; Si -1.79 0.68 -2.58; Si -0.71 -1.52 -2.76; Si -0.96 -3.06 0.49; Si 3.08 0.37 -0.98; N -0.04 2.88 1.52; Si 1.95 -2.57 -0.74; N -0.37 -2.63 2.13; N -2.49 -2.32 0.35; N 2.13 1.21 -2.58"}, "hops": [{"top_eV": 0.35, "neighbours_at_the_top_Å": "N 1.95, N 1.95, N 2.11", "next_site_eV": 0.04, "neighbours_there_Å": "N 1.98, N 2.04, N 2.11, N 2.60", "guest_moves_Å": 0.1, "film's_largest_move_Å": 1.0}, {"top_eV": 2.35, "neighbours_at_the_top_Å": "N 1.95, N 2.05, Si 2.35, N 2.40, N 2.49, Si 2.51, Si 2.78", "next_site_eV": 0.98, "neighbours_there_Å": "N 1.96, N 2.13, N 2.23, N 2.25, Si 2.50", "guest_moves_Å": 6.1, "film's_largest_move_Å": 0.1, "lesser_sites_passed": 1}, {"top_eV": 2.14, "neighbours_at_the_top_Å": "N 1.90, N 1.95, N 2.25, N 2.40", "next_site_eV": 0.75, "neighbours_there_Å": "N 1.90, N 1.93, N 2.13, Si 2.47", "guest_moves_Å": 4.5, "film's_largest_move_Å": 0.5, "lesser_sites_passed": 2}, {"top_eV": 2.46, "neighbours_at_the_top_Å": "N 1.91, N 1.95, N 2.09, Si 2.27, N 2.27", "next_site_eV": 1.26, "neighbours_there_Å": "N 1.91, N 1.95, N 2.07, N 2.62", "guest_moves_Å": 3.5, "film's_largest_move_Å": 1.7, "lesser_sites_passed": 2}, {"top_eV": 2.14, "neighbours_at_the_top_Å": "N 1.84, N 2.26, N 2.34, Si 2.53", "next_site_eV": 1.32, "neighbours_there_Å": "N 1.86, N 1.92, N 2.56", "guest_moves_Å": 3.0, "film's_largest_move_Å": 0.1}, {"top_eV": 2.42, "neighbours_at_the_top_Å": "N 2.01, N 2.19, N 2.30, N 2.35, Si 2.36, Si 2.44, N 2.54", "next_site_eV": 2.17, "neighbours_there_Å": "N 1.85, N 1.87", "guest_moves_Å": 2.5, "film's_largest_move_Å": 0.2}], "film's_bonds_changed_at_the_end": {"broken": {"Si–N": 3}, "made": {"Si–N": 3}}, "lasting_change_in_the_film_eV": 0.59}}, "cell 3": {"search": "174 pulls and 21 bands met 43 sites and 11 converged saddles, in 5,312 force calls, of which the last 3,695 gained little or nothing.", "barrier_eV": {"r²SCAN": 2.75, "r²SCAN+rVV10": 2.78, "PBEsol": 2.55, "HSE06": 2.73, "DD-PBE0": 2.73}, "r²SCAN": {"lowest_site": {"film's_bonds_changed": "none", "neighbours_Å": "N 1.79, N 1.87, N 2.60", "guest's_Bader_charge_e": 0.56, "cell's_moment_μB": 0, "highest_filled_level": {"over_the_film's_valence_edge_eV": -0.25, "share_on_the_guest": 0.61}, "film's_strain_energy_eV": 0.57, "atoms_within_3.6_Å_of_the_guest_xyz": "N -0.73 -1.50 0.64; N 1.13 1.42 -0.41; N -0.35 1.84 1.81; Si 1.33 0.91 -2.07; Si 0.07 2.66 0.30; Si 0.59 -2.49 1.02; N -0.21 1.58 -2.51; Si 2.78 1.15 0.21; Si -2.04 -1.51 1.66; N 1.26 -2.69 -0.61; N 2.44 0.69 1.85; N 1.59 -0.70 -2.73; Si 2.40 -1.66 -1.45; N 3.17 -0.25 -0.77; Si 1.15 1.42 2.73; N 1.50 -1.85 2.41; N -0.66 -2.05 -2.67; Si -2.01 1.44 2.38; N -2.93 -0.04 1.87"}, "highest_top": {"distance_from_the_lowest_site_Å": 5.2, "film's_bonds_changed_since_then": {"broken": {"Si–N": 1}, "made": {"Si–N": 1}}, "neighbours_Å": "N 1.86, N 1.92, N 2.36, N 2.45, Si 2.55", "guest's_Bader_charge_e": 0.51, "cell's_moment_μB": 0, "film's_strain_energy_eV": 1.48, "atoms_within_3.6_Å_of_the_guest_xyz": "N -0.99 0.68 1.42; N 0.34 0.82 -1.70; Si 0.19 -0.71 -2.18; N 2.07 -1.10 0.28; Si -0.51 -0.94 2.16; N -0.04 -2.11 -1.25; Si 0.16 2.14 1.20; Si 0.91 -2.38 0.16; Si -0.71 2.09 -1.69; N -0.22 -2.49 1.45; N 1.92 1.86 1.14; N -0.39 2.97 -0.22; Si 2.88 0.40 0.85; N 0.81 -0.37 3.06; N -2.37 1.67 -1.35; N -1.80 -0.88 -2.56; Si -2.64 1.14 1.89"}, "hops": [{"top_eV": 0.54, "neighbours_at_the_top_Å": "N 1.89, N 2.33, N 2.52, N 2.55, Si 2.64", "next_site_eV": 0.29, "neighbours_there_Å": "N 1.93, N 2.09", "guest_moves_Å": 2.0, "film's_largest_move_Å": 0.2, "lesser_sites_passed": 1}, {"top_eV": 2.75, "neighbours_at_the_top_Å": "N 1.86, N 1.92, N 2.36, N 2.45, Si 2.55", "next_site_eV": 1.22, "neighbours_there_Å": "N 1.95, N 2.14, N 2.28, N 2.33, N 2.52", "guest_moves_Å": 4.6, "film's_largest_move_Å": 0.1, "lesser_sites_passed": 1}, {"top_eV": 2.14, "neighbours_at_the_top_Å": "N 2.30, N 2.37, N 2.44, N 2.46, Si 2.56, Si 2.63", "next_site_eV": 1.15, "neighbours_there_Å": "N 1.94, N 1.97", "guest_moves_Å": 3.0, "film's_largest_move_Å": 0.1}, {"top_eV": 2.59, "neighbours_at_the_top_Å": "N 2.02, N 2.05, N 2.35, Si 2.44, N 2.53", "next_site_eV": 1.52, "neighbours_there_Å": "N 2.04, N 2.06, N 2.26, Si 2.36, N 2.58", "guest_moves_Å": 0.2, "film's_largest_move_Å": 1.5}, {"top_eV": 1.89, "top_is": "a site with next to no barrier beside it", "neighbours_at_the_top_Å": "N 1.98, N 2.06, N 2.26", "next_site_eV": 1.89, "neighbours_there_Å": "N 1.98, N 2.06, N 2.26", "guest_moves_Å": 1.6, "film's_largest_move_Å": 0.5, "lesser_sites_passed": 1}], "film's_bonds_changed_at_the_end": {"broken": {"Si–N": 1}, "made": {"Si–N": 2}}, "lasting_change_in_the_film_eV": 0.18}}, "cell 4": {"search": "10 paths that a learned potential proposed, 292 pulls and 16 bands met 81 sites and 44 converged saddles, in 9,313 force calls, of which the last 4,926 gained little or nothing.", "barrier_eV": {"r²SCAN": 2.96, "r²SCAN+rVV10": 2.99, "PBEsol": 2.82, "HSE06": 2.93, "DD-PBE0": 2.93}, "r²SCAN": {"lowest_site": {"film's_bonds_changed": "none", "neighbours_Å": "N 1.94, N 1.94, N 2.54", "guest's_Bader_charge_e": 0.6, "cell's_moment_μB": 0, "highest_filled_level": {"over_the_film's_valence_edge_eV": 0.24, "share_on_the_guest": 0.65}, "film's_strain_energy_eV": 0.42, "atoms_within_3.6_Å_of_the_guest_xyz": "N 1.47 0.73 1.04; N -1.72 -0.20 -0.89; N 1.84 0.63 -1.64; N 0.36 -2.50 0.82; Si 2.25 1.46 -0.19; Si -2.75 0.61 0.39; Si 1.05 0.64 2.64; Si -1.68 1.08 -2.21; Si -1.94 -1.87 -1.66; N -2.16 2.19 0.78; N 0.55 -0.92 3.00; N -2.41 0.23 2.07; N 1.37 -2.07 -2.13; Si 0.99 -3.12 -0.71; N -0.27 1.98 -2.69; Si 2.56 -0.81 -2.12; Si 1.32 -2.25 2.26; Si 1.43 2.14 -2.33; Si -1.28 -2.88 1.47; N 1.67 2.95 -0.81; Si -1.81 1.84 2.42; N -0.18 1.80 3.10"}, "highest_top": {"distance_from_the_lowest_site_Å": 3.8, "film's_bonds_changed_since_then": {"broken": {"Si–N": 2}, "made": {"Si–N": 1}}, "neighbours_Å": "N 1.98, N 2.04, N 2.07, N 2.45", "guest's_Bader_charge_e": 0.57, "cell's_moment_μB": 0, "highest_filled_level": {"over_the_film's_valence_edge_eV": 0.43, "share_on_the_guest": 0.5}, "film's_strain_energy_eV": 2.43, "atoms_within_3.6_Å_of_the_guest_xyz": "N -0.36 1.88 -0.52; N 1.90 -0.20 0.72; N 0.00 -1.96 -0.67; N -1.76 -1.15 1.25; Si -0.53 -2.33 0.82; Si -0.80 1.28 -2.13; Si 0.66 -1.50 -2.06; Si 1.33 2.26 -0.38; N 0.08 -0.02 -2.74; Si 1.49 -0.90 2.18; Si -1.41 0.07 2.42; N 0.22 0.06 2.87; Si -1.52 2.62 0.62; Si 2.89 -1.14 -0.23; N -2.03 1.55 1.79; N 0.85 -2.46 1.94; N 2.15 1.70 -1.74; N 2.47 -1.25 -2.01; Si -3.37 -1.10 0.52"}, "hops": [{"top_eV": 2.96, "neighbours_at_the_top_Å": "N 1.98, N 2.04, N 2.07, N 2.45", "next_site_eV": 1.93, "neighbours_there_Å": "N 1.86, N 1.87, N 2.09", "guest_moves_Å": 6.6, "film's_largest_move_Å": 1.3, "lesser_sites_passed": 2}, {"top_eV": 2.58, "neighbours_at_the_top_Å": "N 1.90, N 1.97, N 2.02, Si 2.22, N 2.39", "next_site_eV": 1.83, "neighbours_there_Å": "N 1.89, N 1.99, N 2.14", "guest_moves_Å": 1.7, "film's_largest_move_Å": 1.2}, {"top_eV": 2.08, "neighbours_at_the_top_Å": "N 1.91, N 2.07, N 2.13, N 2.57", "next_site_eV": 1.57, "neighbours_there_Å": "N 1.84, N 1.92, N 2.42", "guest_moves_Å": 1.8, "film's_largest_move_Å": 2.0, "lesser_sites_passed": 1}, {"top_eV": 2.91, "neighbours_at_the_top_Å": "N 1.82, N 1.92, N 2.19", "next_site_eV": 1.1, "neighbours_there_Å": "N 1.81, N 1.89", "guest_moves_Å": 1.6, "film's_largest_move_Å": 2.5}, {"top_eV": 1.32, "neighbours_at_the_top_Å": "N 1.83, N 1.91, N 2.47", "next_site_eV": 0.76, "neighbours_there_Å": "N 1.96, N 1.97, N 2.52, Si 2.93", "guest_moves_Å": 1.6, "film's_largest_move_Å": 0.8, "lesser_sites_passed": 1}, {"top_eV": 2.64, "neighbours_at_the_top_Å": "N 1.92, N 2.10, Si 2.23, N 2.43, N 2.46", "next_site_eV": 0.95, "neighbours_there_Å": "N 1.89, N 1.91", "guest_moves_Å": 4.5, "film's_largest_move_Å": 0.3}], "film's_bonds_changed_at_the_end": "none", "lasting_change_in_the_film_eV": 0.0}}}, "doubts": ["Some of these results are doubtful; see the notes after them."], "notes_on_the_results": {"doubts": ["At the lowest site in cell 1, the guest binds to or undoes a flaw of the cell's own (N with 2 bonds, N with 4 bonds, Si with 5 bonds), which may hold some of the charge, and may be rarer in a real film.", "At the lowest site in cell 2, the guest binds to or undoes a flaw of the cell's own (N with 2 bonds, N with 4 bonds), which may hold some of the charge, and may be rarer in a real film.", "In cell 2 the guest leaves the film damaged, so a lower way probably exists, which may be a collective one.", "At the lowest site in cell 3, the guest binds to or undoes a flaw of the cell's own (N with 2 bonds), which may hold some of the charge, and may be rarer in a real film.", "At the lowest site in cell 4, the guest binds to or undoes a flaw of the cell's own (N with 2 bonds), which may hold some of the charge, and may be rarer in a real film."]}, "run_times": ["further relaxations at one charge, in r²SCAN at the searches' cutoff, in our DFT code, 4 runs (113 atoms): 47 to 70 s each on one H200.", "a stretch of the search for hops, in r²SCAN at the searches' cutoff, in our DFT code, 6 runs (113 atoms): 291 to 592 s each on one H200.", "bands that could complete a lower chain, in r²SCAN at the searches' cutoff, in our DFT code, 7 runs (113 atoms): 23 to 35 s each on one H100.", "relaxations of the film with the guest taken out, in r²SCAN at the searches' cutoff, in our DFT code, 6 runs (112 atoms): 75 to 128 s each on 4 vCPUs (AMD EPYC, AMD EPYC 9755).", "single points in r²SCAN, with the search for lower states, in our DFT code, 17 runs (112 to 113 atoms): 20 to 555 s each on 8 vCPUs (AMD EPYC, AMD EPYC 9755).", "a stretch of the search for hops, in r²SCAN at the searches' cutoff, in our DFT code, 6 runs (113 atoms): 306 to 1,450 s each on one H100.", "searches for saddles and their ends with a learned potential, and not DFT, 6 runs (113 atoms): 281 to 417 s each on one shared H100.", "saddles from proposed paths, in r²SCAN at the searches' cutoff, in our DFT code (113 atoms): 93 s on one H100.", "single points in r²SCAN, then r²SCAN+rVV10, then PBEsol, with the search for lower states, in our DFT code, 12 runs (113 atoms): 66 to 142 s each on 8 vCPUs (AMD EPYC, AMD EPYC 9755).", "single points in HSE06, then DD-PBE0, with the search for lower states, in our DFT code, 6 runs (113 atoms): 14 to 19 s each on one H100.", "single point with r²SCAN, then the RPA, in our DFT code, 3 runs (113 atoms): 32 to 38 s each on one H100.", "saddles from proposed paths, in r²SCAN at the searches' cutoff, in our DFT code, 2 runs (113 atoms): 59 to 108 s each on one H200.", "single points in HSE06, then DD-PBE0, with the search for lower states, in our DFT code, 6 runs (113 atoms): 15 to 20 s each on one H200."]}